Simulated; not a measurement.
{"formula": "Pd3AuBi", "space_group": "P2_1/m", "property": "Mössbauer parameters", "of": {"nucleus": "197Au"}, "method": {"name": "r²SCAN", "program": "dft", "known_error": "Those of linear gold(I) were 11 to 38% too small, and those of square-planar gold(III) up to 1.9 mm/s off, most of all where the measured one is near zero."}, "notes": ["Spin–orbit coupling is left out, which can move the gradients at and beside Au and Bi. In our tests it moved some heavy elements' by next to nothing, and Bi's in Bi₂Se₃ by over half.", "Where the asymmetry is near 1, the signs and Vzz's axis say little."], "values": {"sites": {"Au": {"isomer_shift_mm_per_s": null, "quadrupole_splitting_mm_per_s": 0.92, "Vzz_1e21_V_per_m2": 7.54, "asymmetry": 0.99}}}, "structure": {"cell": {"a": 5.166, "b": 4.661, "c": 7.63, "beta": 108.67}, "sites": [["Pd", "2e", 0.038, 0.25, 0.3971], ["Pd", "2e", 0.4302, 0.25, 0.2024], ["Pd", "2e", 0.8366, 0.25, 0.9954], ["Au", "2e", 0.6357, 0.25, 0.5881], ["Bi", "2e", 0.2313, 0.25, 0.804]], "relaxed_in": "r²SCAN", "starting_structure": "a calculated one from the Alexandria database"}, "ground_state": {"method": "r²SCAN", "program": "dft", "energy_above_hull_meV_per_atom": 23, "magnetic_order": "none"}, "notes_on_the_results": {"notes": ["The parameters are for atoms at rest. Velocities are for the γ ray of 77.3 keV. The splitting has the sign of eQVzz, for the ground level's tabulated quadrupole moment Q of +547 mb (Stone, IAEA, INDC(NDS)-0833, 2021).", "At Au the isomer shift comes out as +0.64 mm/s.", "At Au the asymmetry is so near 1 that the quadrupole splitting and Vzz have no sign.", "By Löwdin's projections in the DFT code, Au's d orbitals hold 9.73 electrons, and dxy + dx²−y² − (dxz + dyz)/2 − dz² is +0.01, with z along the axis of Vzz. These counts move charge from anions to cations, so they compare only between sites with like neighbours, and to about 0.03 electron. A positive imbalance makes Vzz more positive, but uneven p orbitals, which aren't counted, often outweigh it.", "The isomer shift is against a source in Pt, from the density at the nucleus by a straight line that is fitted to the measured shifts of 12 sites. It misses those by nearly a fifth of their range, so the shift isn't given as a value.", "The remaining notes are on the crystal's structure and ground state.", "The crystal's relaxation began in space group P-1 with 10 atoms in the primitive cell, and ended within 0.03 Å of the higher symmetry of space group P2_1/m."]}, "run_times": {"this_property": ["r²SCAN single point with electric field gradients (10 atoms, 2,304 k-points): 2.0 min on 16 vCPUs (Intel Xeon).", "r²SCAN single point with electric field gradients on a coarser k-mesh as a check (10 atoms, 1,080 k-points): 26 s on 16 vCPUs (Intel Xeon).", "r²SCAN single point (10 atoms, 490 k-points): 21 s on 16 vCPUs (AMD EPYC).", "Together these used 45 vCPU-minutes."]}}